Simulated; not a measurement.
{"material": "amorphous Hf₅₁Al₄₉ oxide", "nominal_atomic_percent": {"Al": 17.79, "Hf": 18.51, "O": 63.7}, "how_its_cells_were_made": "The learned potential PET-MAD-S 1.6 cooled 6 melts of about 101 atoms (starting temperature 4100 to 4500 K) at 91 to 98 K/ps, with its pressure corrected to DFT's, to 45% of their starting temperature, and then to 300 K in a few ps. VASP, in r²SCAN+rVV10 without spin, then relaxed each glass's atoms and volume at 0 K. Springs kept the hot anions from pairing. So fast a quench leaves more disorder than a real glass has, and the composition may really crystallise or unmix.", "cell": "Number 1 of 6. One cell's values scatter about the glass's.", "atoms_in_the_cell": {"Al": 18, "Hf": 19, "O": 65}, "structure": {"method": "A learned potential's quench, last relaxed in r²SCAN+rVV10 by our DFT code.", "cubic_cell_side_angstrom": 10.445, "positions_angstrom": {"Al": [[5.48, 3.61, 4.41], [5.12, 1.14, 2.68], [0.2, 6.16, 4.38], [5.67, 8.83, 7.34], [2.37, 7.6, 3.05], [1.31, 4.75, 7.09], [7.74, 8.38, 5.67], [6.99, 6.22, 3.44], [7.23, 2.52, 8.86], [8.98, 4.17, 2.36], [7.99, 1.39, 0.66], [9.38, 3.79, 9.52], [0.1, 9.86, 1.59], [4.48, 3.96, 8.25], [2.63, 6.97, 7.92], [2.51, 4.41, 3.45], [4.66, 9.07, 4.69], [0.13, 3.13, 5.13]], "Hf": [[1.49, 2.3, 8.51], [0.21, 9.69, 4.56], [8.04, 8.87, 10.0], [2.65, 4.72, 0.15], [4.5, 6.22, 5.62], [5.77, 4.15, 1.1], [4.94, 7.22, 0.73], [5.16, 0.23, 10.08], [10.03, 7.66, 7.47], [2.79, 1.71, 5.36], [2.15, 1.61, 1.84], [5.87, 1.31, 6.53], [7.2, 9.12, 2.54], [2.0, 8.43, 10.4], [2.95, 9.93, 7.52], [9.18, 0.5, 7.3], [9.81, 6.58, 0.91], [8.38, 1.6, 3.69], [7.11, 6.08, 8.44]], "O": [[4.16, 1.13, 1.11], [3.43, 1.22, 3.46], [7.32, 4.89, 2.29], [3.47, 9.63, 9.59], [4.28, 10.43, 5.75], [7.72, 1.85, 7.27], [0.84, 8.58, 2.91], [8.17, 7.03, 6.82], [1.6, 2.95, 4.04], [6.63, 2.6, 0.15], [1.72, 2.64, 10.44], [1.58, 8.52, 8.23], [5.46, 9.89, 3.41], [0.01, 8.47, 0.35], [6.7, 2.09, 4.72], [5.88, 7.3, 2.54], [4.45, 3.94, 10.0], [6.47, 8.06, 8.72], [9.54, 4.59, 0.61], [2.77, 5.83, 6.51], [1.77, 10.32, 5.66], [3.95, 8.08, 7.22], [0.15, 3.83, 8.31], [5.81, 7.97, 5.66], [9.79, 1.39, 5.4], [8.89, 6.85, 9.36], [3.36, 6.79, 9.58], [0.35, 7.61, 5.37], [0.47, 0.69, 2.89], [5.34, 5.37, 7.46], [5.1, 10.37, 8.02], [6.27, 5.91, 10.32], [9.67, 5.84, 2.89], [7.85, 7.67, 4.05], [8.77, 2.45, 1.88], [3.95, 4.72, 4.36], [1.75, 6.0, 3.48], [1.44, 2.94, 6.43], [8.93, 2.09, 9.63], [6.26, 5.24, 4.75], [6.87, 0.83, 2.14], [2.69, 4.17, 8.37], [4.53, 2.71, 5.71], [7.16, 0.36, 9.64], [5.56, 2.56, 8.14], [8.84, 10.24, 1.03], [3.21, 8.09, 1.58], [9.23, 9.28, 8.5], [1.34, 6.3, 0.57], [5.32, 3.0, 2.74], [1.59, 10.37, 0.75], [8.67, 10.02, 3.73], [0.21, 4.9, 5.61], [0.9, 6.25, 8.0], [8.17, 7.76, 1.31], [3.1, 1.47, 7.59], [3.53, 7.79, 4.38], [9.24, 3.45, 4.0], [0.57, 0.66, 8.01], [9.36, 9.29, 6.1], [2.54, 3.69, 1.89], [4.16, 5.5, 1.47], [7.85, 4.24, 8.7], [5.97, 9.1, 0.66], [7.02, 9.87, 6.48]]}}, "density": {"method": "The volume that VASP's r²SCAN+rVV10 gave after the learned potential's quench.", "known_error": "It was 4% from the measured density (root mean square) in 45 oxide glasses and dense films.", "g_per_cm3": 7.17}, "thermal_conductivity": {"method": "Calculated by the harmonic theory of Allen and Feldman, in r²SCAN+rVV10 without spin, by our plane-wave PAW DFT code. That relaxed the cell's atoms again at its volume, to 0.003 eV/Å, and found its force constants by perturbation theory, at 500 eV and Γ. They were interpolated to 4×4×4 wavevectors, with the long-ranged forces of the Born charges. A mode's diffusivity sums its couplings to the others by the heat flux, and we gave that sum's delta function a Gaussian's standard deviation of 1.3 meV, which is four spacings of the lower half of the modes. The modes have Bose–Einstein statistics, and the structure is frozen at every temperature. Anharmonicity, the long free paths of sound waves, any electrons' heat and a film's interfaces are left out.", "known_error": "It usually reads low, and it failed its check on films. For about 55 bulk oxide glasses at room temperature, it gave a median 0.8 of the measured value, and 0.65 to 1.1 for eight in ten. About a quarter of those were measured as diffusivities, which we multiplied by our own heat capacities. For 19 oxide and nitride films the median was 0.8 too, but that range was 0.5 to 1.6, and it predicted the changes between one laboratory's films no better than assuming none. In–Zn and In–Ga–Zn oxides read 0.45 to 0.75, and no oxide of Hf or Zr could be checked. Other temperatures are nearly unchecked, and the cold values can be much lower still, as Si₃N₄'s was at 100 K.", "at_300_k_w_per_m_k": 0.933, "along_x_y_and_z_at_300_k_w_per_m_k": [0.893, 0.95, 0.957], "by_temperature_w_per_m_k": {"100 K": 0.367, "150 K": 0.56, "200 K": 0.72, "250 K": 0.842, "300 K": 0.933, "400 K": 1.05, "500 K": 1.12, "600 K": 1.16}}, "dielectric_response": {"method": "Perturbation theory in r²SCAN+rVV10 by our DFT code, on a shifted 2×2×2 mesh, with the ions' part from the harmonic modes at Γ. One soft mode can dominate that part in a cell.", "known_error": "These weren't themselves checked against measurements. In 356 oxide cells both constants were a median 2% above those of a method in VASP, whose static constant erred by about 25% against measured oxides. That one was 1.6 to 1.8 times too high for five of nine films with much La or Zr, and only 0.4 to 0.6 of the four highest measured constants, those of Nb₂O₅, SrTa₂O₆, LaLuO₃ and a bismuth borate.", "electronic_dielectric_constant": 3.8, "static_dielectric_constant": 14.5, "mean_born_charges_e": {"Al": 2.96, "Hf": 4.82, "O": -2.23}}, "run_times": ["r²SCAN+rVV10 relaxation, perturbation theory with a field and Allen–Feldman sums in our DFT code (102 atoms): 692 s on 16 vCPUs (AMD EPYC)."]}